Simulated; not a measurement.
{"formula": "Ho7Co6Sn23", "space_group": "P-3m1", "property": "orbital make-up of the electronic states", "method": {"name": "r²SCAN, with Löwdin's projections of the states", "program": "our DFT code", "known_error": "In our tests on 61 crystals, our DFT code and VASP agreed within 0.05 eV on a centre and 1 point on a share nine times in ten, but another choice of orbitals often changes a share by 10 to 60% of itself, and typically moves a centre by 0.1 eV, or by 0.3 for an early metal's d and 0.7 for a metal's p."}, "notes": ["Our DFT code projects the states on free atoms' orbitals, made orthogonal by Löwdin's method, and our own script averages over energy, so counts and shares are approximate.", "A shell's centre is the mean energy of the middle 80% of its filled states, over all its element's atoms, and its marks are the means around their 10% and 90% points. Its count includes its share of the bonds, so a formally empty shell has one too.", "Energies are from the Fermi level, and states are counted down to −12 eV, or −17 for Ho 5d, Sn 5s and Sn 5p. A shell may have gaps between its marks, so its centre is a mean and needn't be a level. Weight in a distant band can pull a mark far out, and the centre too.", "Densities of states are of both spins, and are converged to about 5%, except beside narrow peaks and in dips. Those at the Fermi level are averaged over about 0.1 eV, so beside a steep edge they take in its tail.", "The rest of the states lies in shells that aren't named, such as most elements' outer s, or in no orbital, as between the atoms. Most metals' empty p shells aren't projected on, so their neighbours' counts and shares take in part of that weight.", "The d shell of Ho is wide enough to take in part of the neighbours' states, so its weight in the filled states and at the Fermi level can be too high.", "These states are calculated without spin–orbit coupling, which would split Sn 5p.", "The remaining notes are on the crystal's structure and ground state.", "Ho is calculated as trivalent, with its 4f electrons held in the core, so their moment and levels are left out. Its PAW file is pslibrary's, regenerated with an added f projector that was set by agreement with VASP.", "r²SCAN puts the magnetic metals Cr, Fe and Co too low in energy beside many of their compounds, so one that has been made can seem unstable, most of all where that element is among its competing phases. r²SCAN puts grey tin, the reference for Sn, about 0.1 eV per atom too far below white tin, the metal (against the real difference in Mehl et al., arXiv:2010.07168). So a metal's formation energy can be about 0.1 eV too high for each Sn atom, as our fit to measured intermetallics also finds, with a wide scatter. That changes its energy above the hull only where elemental Sn is a competing phase.", "The ground state's values with spin–orbit coupling are our DFT code's without it, plus the changes that VASP finds in r²SCAN, since our DFT code can't add it with our PAW files that hold 4f electrons in the core."], "values": {"filled_shells": {"Ho 5d": {"electrons_per_atom": 2.3, "centre_eV": -2.77, "lower_mark_eV": -7.5, "upper_mark_eV": -0.7}, "Co 3d": {"electrons_per_atom": 8.1, "centre_eV": -1.73, "lower_mark_eV": -3.0, "upper_mark_eV": -0.9}, "Sn 5s": {"electrons_per_atom": 1.4, "centre_eV": -7.42, "lower_mark_eV": -10.3, "upper_mark_eV": -3.0}, "Sn 5p": {"electrons_per_atom": 2.6, "centre_eV": -3.28, "lower_mark_eV": -8.0, "upper_mark_eV": -1.0}}, "states_at_the_fermi_level_per_eV_per_atom": 0.26, "mean_states_per_eV_per_atom_in_ranges_from_the_fermi_level": {"−1.5 to 0 eV": 0.74, "−0.3 to 0 eV": 0.22, "0 to 0.3 eV": 0.41, "0 to 1.5 eV": 0.51}, "shares_at_the_fermi_level_percent": {"Sn 5p": 35, "Co 3d": 34, "Ho 5d": 19, "Sn 5s": 8, "the rest": 5}, "states_at_the_fermi_level_per_eV_per_atom_of_its_element": {"Ho 5d": 0.25, "Co 3d": 0.53, "Sn 5s": 0.033, "Sn 5p": 0.14}}, "structure": {"cell": {"a": 9.644, "c": 9.82}, "sites": [["Ho", "1a", 0, 0, 0], ["Ho", "6i", 0.4786, 0.5214, 0.3067], ["Co", "6i", 0.1675, 0.8325, 0.8029], ["Sn", "1b", 0, 0, 0.5], ["Sn", "2d", "1/3", "2/3", 0.1157], ["Sn", "2d", "1/3", "2/3", 0.8207], ["Sn", "6g", 0.3469, 0, 0], ["Sn", "6i", 0.1171, 0.8829, 0.2757], ["Sn", "6i", 0.2193, 0.7807, 0.5486]], "relaxed_in": "r²SCAN", "starting_structure": "a measured one from the Crystallography Open Database"}, "ground_state": {"method": "r²SCAN", "program": "our DFT code", "energy_above_hull_meV_per_atom": 8, "magnetic_order_without_4f_moments": "none"}, "notes_on_the_results": {"notes": ["Within 1.5 eV of the Fermi level the density of states, per eV and atom and averaged over about 0.1 eV, is highest (1.64) at −1.30 eV. It stays above half of that from −2.38 to −0.93 eV, which reaches beyond those 1.5 eV. Within 1.5 eV of the Fermi level it is lowest (0.20) at −0.15 eV."]}, "run_times": {"this_property": ["Our DFT code, r²SCAN single point with density of states (36 atoms, 100 k-points, 448-point k-mesh for the density of states): 2.6 min on 16 vCPUs (AMD EPYC)."]}}